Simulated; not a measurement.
{"formula": "Ag2V3SbS6", "space_group": "Amm2", "property": "altermagnetism and spin splitting", "method": {"name": "r²SCAN", "program": "dft", "known_error": "Its classing of a given order agreed with a second analysis for all 137 antiferromagnets in our tests, so it is as sure as the calculated order and structure."}, "notes": ["The values leave out spin–orbit coupling.", "The remaining notes are on the crystal's structure and ground state.", "Without a U, r²SCAN can turn an insulating sulfide or selenide with moments into a metal, as r²SCAN did GaV₄S₈ in our tests, though most such metals had no gap in HSE06 either."], "caution": "The crystal's structure or ground state is in some doubt; see the notes after the results.", "structure": {"cell": {"a": 8.123, "b": 9.507, "c": 5.522}, "sites": [["Ag", "4d", 0, 0.1731, 0], ["V", "2b", 0.5, 0, 0.1184], ["V", "4e", 0.5, 0.1697, 0.6291], ["Sb", "2a", 0, 0, 0.4547], ["S", "4c", 0.3274, 0, 0.4576], ["S", "8f", 0.3189, 0.1669, 0.9601]], "relaxed_in": "r²SCAN", "starting_structure": "a calculated one, made by putting other elements into a structure from the Materials Project or the Crystallography Open Database and relaxing it with the learned potential PET-OMat"}, "values": {"is_altermagnet": false, "largest_spin_moment_within_a_sphere_μB": 0.53}, "ground_state": {"method": "r²SCAN", "program": "dft", "energy_above_hull_meV_per_atom": 57, "magnetic_order": "antiferromagnetic", "kind_of_order_is_decided_in_this_method": false}, "notes_on_the_results": {"notes": ["In the calculated order, spins are opposed in half of the V1–V2 pairs at 3.14 Å and in all of the V2–V2 pairs at 3.15 Å. An element's sites are numbered as they come in the structure. The real crystal's pattern can be another.", "It isn't an altermagnet, since a translation takes one spin's atoms to the other's, which makes the two spins' bands the same at every k-point. None of the orders that were searched is one.", "The remaining notes are on the crystal's structure and ground state.", "The crystal's relaxation began in space group P-62m with 12 atoms in the primitive cell, and didn't keep that symmetry.", "The magnetic order is undecided, since the lowest states are too close to rank with confidence. DFT often gives a metal weak moments that the real one lacks, so this one's may not be real."]}}